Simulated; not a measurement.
{"formula": "Ca2InGa", "space_group": "P4/mmm", "property": "relaxed structure and formation energy", "method": {"name": "r²SCAN", "program": "dft", "known_error": "On alloys and other crystals with few anions or none in our tests, it missed measured formation enthalpies by 0.05 eV per atom and volumes by 1.5% on average. Its competing phases and elements may have used any of our builds. Put on one zero, their energies agreed within 0.13 meV per atom in nine of ten, but about one magnetic run in fifty ended in another state."}, "notes": ["A learned potential took the relaxation's first steps, and DFT finished it. No distortion of lower symmetry was looked for, except any that an order of spins or orbitals brings, so the crystal may be unstable against one.", "The hull is built from a list of measured and predicted phases of these elements, in the same method. Most of those were relaxed by a learned potential and then loosely by DFT, which in a few left the potential's cell as it was.", "The states at the Fermi level are averaged over about 0.1 eV.", "The formation energy is relative to fcc Ca, tetragonal In and α-Ga."], "caution": "Some of these results are doubtful; see the notes after them.", "values": {"formation_energy_eV_per_atom": -0.511, "energy_above_hull_meV_per_atom": 49, "cohesive_energy_eV_per_atom": 2.86, "band_gap_eV": 0.0, "states_at_fermi_level_per_eV_per_atom": 0.45, "unenhanced_sommerfeld_coefficient_mJ_per_K2_per_mol_of_atoms": 1.07, "density_g_per_cm3": 4.16, "volume_Å3_per_atom": 26.4, "magnetic_order": "none", "dimensions_of_bonding": 3, "is_polar": false, "nearest_neighbours_Å": {"Ca–Ga": 3.25, "Ca–In": 3.25}, "neighbours": {"Ca": "4 In at 3.25 Å, 4 Ga at 3.25 Å and 6 Ca (4 at 3.75 and 2 at 3.76 Å)", "In": "8 Ca at 3.25 Å [cube]", "Ga": "8 Ca at 3.25 Å [cube]"}, "shortest_distances_of_other_pairs_Å": {"In–Ga": 3.75, "In–In": 3.76, "Ga–Ga": 3.76}, "lowest_mixture_of_other_formulas": [{"formula": "CaGa", "space_group": "Cmcm", "share_of_atoms": 0.5, "formation_energy_eV_per_atom": -0.534, "structure_is_from": "the Materials Project"}, {"formula": "CaIn", "space_group": "I4/mmm", "share_of_atoms": 0.5, "formation_energy_eV_per_atom": -0.586, "structure_is_from": "the Materials Project"}], "energy_above_that_mixture_meV_per_atom": 49}, "structure": {"cell": {"a": 5.303, "c": 3.756}, "sites": [["Ca", "2e", 0, 0.5, 0.5], ["In", "1a", 0, 0, 0], ["Ga", "1c", 0.5, 0.5, 0]], "relaxed_in": "r²SCAN", "before_relaxation": {"source": "a calculated one from the Alexandria database", "space_group": "P4/mmm", "cell": {"a": 5.267, "c": 3.87}, "sites": [["Ca", "2e", 0, 0.5, 0.5], ["In", "1a", 0, 0, 0], ["Ga", "1c", 0.5, 0.5, 0]]}}, "notes_on_the_results": {"notes": ["Another structure of this formula, one built by analogy with a form of Ca₂TlIn, in space group Fm-3m, lies 1 meV per atom above the crystal, which counts as a tie, and has nearly the same volume.", "No lower state came from starting with parallel or opposed spins."]}, "run_times": {"relaxation_and_ground_state": ["The learned potential PET-MAD, first guess at the structure, which DFT may not use (4 atoms): 10 s on 4 vCPUs (AMD EPYC).", "r²SCAN single point, 10 runs: from 3 s (4 atoms, 300 k-points, light settings) to 18 s (8 atoms, 192 k-points, spin-polarised, light settings) on 4 vCPUs (AMD EPYC), summing to 90 s.", "r²SCAN relaxation (4 atoms, 350 k-points, 5 steps): 12 s on 4 vCPUs (AMD EPYC).", "r²SCAN relaxation (4 atoms, 1,944 k-points, 5 steps): 12 s on 16 vCPUs (AMD EPYC).", "r²SCAN single point with band energies (4 atoms, 432 k-points, bands at 213 k-points): 9 s on 4 vCPUs (AMD EPYC).", "Together these used 11 vCPU-minutes."]}}